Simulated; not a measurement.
{"material": "amorphous Si₀.₈Nb₀.₂O₂.₁ on GaN", "family": "amorphous insulators on GaN and silicon carbide", "design": {"channel": "GaN", "host": "Si", "guest": "Nb", "share": 0.2, "nitrogen": 0}, "what": "one periodic stack of amorphous Si₀.₈Nb₀.₂O₂.₁ and GaN(0001), with two interfaces", "formula": "Ga120Nb8H18N120O93Si32", "method": "Quenched from the melt with the learned potential PET-MAD, and partly relaxed in r²SCAN with the channel's inner planes held. The barriers use this stack's line-up, HSE06 edges for the channel, and dielectric-dependent PBE0 edges for the vibrating glass. The channel is two mirrored halves, whose backs are capped with hydrogen and face each other across a gap.", "check_against_measurements": {"summary": "Barriers for holes were compared with 18 photoemission values from three groups, mostly of simple oxides on GaN. A change of insulator within one group's values was 0.63 eV off, against 1.03 eV for predicting no change, but among the metal oxides alone it was hardly better than predicting no change. Barriers for electrons failed the same check (1.6 eV off, no better than no change), and oxynitrides, the interface's own dipole and the other properties are unchecked.", "properties": {"barrier for holes": {"bar": "missed, with an error in a change of 0.63 eV, where 0.5 was allowed and predicting no change gives 1.03", "least_change_taken_as_resolved": "0.65 eV"}}, "failed": {"barrier for electrons": "an error in a change of 1.63 eV, against a bar of 0.50 and 1.60 for predicting no change"}}, "known_limit": "Against 12 measured cases on GaN and SiC, ten of this method's conduction edges were within about 0.8 eV, as often high as low. MgO's was about 3 eV too low, and that of an oxide of Al and Ti 1.5 eV too high. So a change in the barrier for electrons between insulators was no better than predicting none.", "caveats": ["By our own rule, a cell is partly crystallised if its cations' strongest Bragg peak is over half a perfect crystal's. Glassy ones have 0.15 to 0.4 of it, and some lie between.", "The hybrid's gaps of these glasses can miss those of real films by about 2 eV either way. Silica's is 9.9 eV against a measured 8.9 (Afanas'ev and Stesmans, 2000), and MgO's barriers on GaN are 2.3 eV for holes and 0.1 for electrons, against a measured 1.2 and 2.8 (Supardan and colleagues, 2019)."], "against_photoemission": "This very pair wasn't compared. In the check's SiO₂ on GaN, the barrier for holes is within 0.1 eV of the median of 2 series of measurements (whose values span 1.2 eV). This design may miss by another amount.", "quench_ps": 13.8, "partly_crystallised": false, "strongest_bragg_peak_of_the_cations": 0.195, "barriers_ev": {"electrons": 1.973, "holes": 2.39}, "r2scan_gap_at_one_k_point_ev": 2.16, "largest_force_left_ev_angstrom": 0.041, "structure_from_learned_potential": {"lattice_angstrom": [[9.567, 5.524, 0.0], [-9.567, 5.524, 0.0], [0.0, 0.0, 48.504]], "sites_fractional": [["Ga", 0.9963, 0.4978, 0.5778], ["Ga", 0.1661, 0.8374, 0.5788], ["Ga", 0.9926, 0.0021, 0.5795], ["Ga", 0.1701, 0.3387, 0.5794], ["Ga", 0.329, 0.6695, 0.5736], ["Ga", 0.336, 0.1674, 0.5797], ["Ga", 0.4959, 0.4962, 0.5777], ["Ga", 0.6645, 0.8346, 0.5766], ["Ga", 0.4951, 0.0006, 0.5785], ["Ga", 0.6654, 0.3356, 0.5775], ["Ga", 0.8296, 0.6744, 0.5789], ["Ga", 0.823, 0.1632, 0.5778], ["N", 0.1567, 0.6651, 0.5649], ["N", 0.3315, 0.0006, 0.5641], ["N", 0.1664, 0.17, 0.5677], ["N", 0.3302, 0.5006, 0.5644], ["N", 0.4984, 0.8372, 0.5636], ["N", 0.499, 0.3323, 0.5645], ["N", 0.6591, 0.6645, 0.5647], ["N", 0.8297, 0.001, 0.5638], ["N", 0.6601, 0.1668, 0.5645], ["N", 0.8351, 0.5072, 0.5657], ["N", 0.9995, 0.8393, 0.5658], ["N", 0.9985, 0.3315, 0.5667], ["Ga", 0.1643, 0.6669, 0.5245], ["Ga", 0.3336, 0.0003, 0.5248], ["Ga", 0.167, 0.1667, 0.526], ["Ga", 0.3332, 0.4992, 0.5243], ["Ga", 0.501, 0.8354, 0.5241], ["Ga", 0.4996, 0.3323, 0.5248], ["Ga", 0.6656, 0.6661, 0.5247], ["Ga", 0.8333, 0.0001, 0.5244], ["Ga", 0.665, 0.1661, 0.5247], ["Ga", 0.8335, 0.5014, 0.5251], ["Ga", 0.0003, 0.8345, 0.5255], ["Ga", 0.0001, 0.3328, 0.5252], ["N", 0.0, 0.5, 0.5117], ["N", 0.1667, 0.8333, 0.5117], ["N", 0.0, 0.0, 0.5117], ["N", 0.1667, 0.3333, 0.5117], ["N", 0.3333, 0.6667, 0.5117], ["N", 0.3333, 0.1667, 0.5117], ["N", 0.5, 0.5, 0.5117], ["N", 0.6667, 0.8333, 0.5117], ["N", 0.5, 0.0, 0.5117], ["N", 0.6667, 0.3333, 0.5117], ["N", 0.8333, 0.6667, 0.5117], ["N", 0.8333, 0.1667, 0.5117], ["Ga", 0.0, 0.5, 0.4714], ["Ga", 0.1667, 0.8333, 0.4714], ["Ga", 0.0, 0.0, 0.4714], ["Ga", 0.1667, 0.3333, 0.4714], ["Ga", 0.3333, 0.6667, 0.4714], ["Ga", 0.3333, 0.1667, 0.4714], ["Ga", 0.5, 0.5, 0.4714], ["Ga", 0.6667, 0.8333, 0.4714], ["Ga", 0.5, 0.0, 0.4714], ["Ga", 0.6667, 0.3333, 0.4714], ["Ga", 0.8333, 0.6667, 0.4714], ["Ga", 0.8333, 0.1667, 0.4714], ["N", 0.1667, 0.6667, 0.4582], ["N", 0.3333, 1.0, 0.4582], ["N", 0.1667, 0.1667, 0.4582], ["N", 0.3333, 0.5, 0.4582], ["N", 0.5, 0.8333, 0.4582], ["N", 0.5, 0.3333, 0.4582], ["N", 0.6667, 0.6667, 0.4582], ["N", 0.8333, 1.0, 0.4582], ["N", 0.6667, 0.1667, 0.4582], ["N", 0.8333, 0.5, 0.4582], ["N", 0.0, 0.8333, 0.4582], ["N", 1.0, 0.3333, 0.4582], ["Ga", 0.1667, 0.6667, 0.4178], ["Ga", 0.3333, 1.0, 0.4178], ["Ga", 0.1667, 0.1667, 0.4178], ["Ga", 0.3333, 0.5, 0.4178], ["Ga", 0.5, 0.8333, 0.4178], ["Ga", 0.5, 0.3333, 0.4178], ["Ga", 0.6667, 0.6667, 0.4178], ["Ga", 0.8333, 1.0, 0.4178], ["Ga", 0.6667, 0.1667, 0.4178], ["Ga", 0.8333, 0.5, 0.4178], ["Ga", 0.0, 0.8333, 0.4178], ["Ga", 1.0, 0.3333, 0.4178], ["N", 0.0, 0.5, 0.4046], ["N", 0.1667, 0.8333, 0.4046], ["N", 0.0, 0.0, 0.4046], ["N", 0.1667, 0.3333, 0.4046], ["N", 0.3333, 0.6667, 0.4046], ["N", 0.3333, 0.1667, 0.4046], ["N", 0.5, 0.5, 0.4046], ["N", 0.6667, 0.8333, 0.4046], ["N", 0.5, 0.0, 0.4046], ["N", 0.6667, 0.3333, 0.4046], ["N", 0.8333, 0.6667, 0.4046], ["N", 0.8333, 0.1667, 0.4046], ["Ga", 0.0, 0.5, 0.3643], ["Ga", 0.1667, 0.8333, 0.3643], ["Ga", 0.0, 0.0, 0.3643], ["Ga", 0.1667, 0.3333, 0.3643], ["Ga", 0.3333, 0.6667, 0.3643], ["Ga", 0.3333, 0.1667, 0.3643], ["Ga", 0.5, 0.5, 0.3643], ["Ga", 0.6667, 0.8333, 0.3643], ["Ga", 0.5, 0.0, 0.3643], ["Ga", 0.6667, 0.3333, 0.3643], ["Ga", 0.8333, 0.6667, 0.3643], ["Ga", 0.8333, 0.1667, 0.3643], ["N", 0.1667, 0.6667, 0.3511], ["N", 0.3333, 1.0, 0.3511], ["N", 0.1667, 0.1667, 0.3511], ["N", 0.3333, 0.5, 0.3511], ["N", 0.5, 0.8333, 0.3511], ["N", 0.5, 0.3333, 0.3511], ["N", 0.6667, 0.6667, 0.3511], ["N", 0.8333, 1.0, 0.3511], ["N", 0.6667, 0.1667, 0.3511], ["N", 0.8333, 0.5, 0.3511], ["N", 0.0, 0.8333, 0.3511], ["N", 1.0, 0.3333, 0.3511], ["H", 0.3333, 1.0, 0.3301], ["H", 0.1667, 0.1667, 0.3301], ["H", 0.3333, 0.5, 0.3301], ["H", 0.5, 0.8333, 0.3301], ["H", 0.6667, 0.6667, 0.3301], ["H", 0.6667, 0.1667, 0.3301], ["H", 0.8333, 0.5, 0.3301], ["H", 0.0, 0.8333, 0.3301], ["H", 1.0, 0.3333, 0.3301], ["Ga", 0.0022, 0.4997, 0.0028], ["Ga", 0.1657, 0.8329, 0.9989], ["Ga", 0.0008, 0.9967, 0.9984], ["Ga", 0.1647, 0.3283, 0.9992], ["Ga", 0.3342, 0.6629, 0.9978], ["Ga", 0.3312, 0.1601, 0.9983], ["Ga", 0.497, 0.489, 0.0013], ["Ga", 0.6629, 0.8213, 0.0004], ["Ga", 0.4955, 0.9958, 0.9992], ["Ga", 0.6697, 0.3316, 0.9989], ["Ga", 0.836, 0.6636, 0.0031], ["Ga", 0.8296, 0.1589, 0.0004], ["N", 0.1722, 0.6689, 0.0127], ["N", 0.3318, 0.9964, 0.0135], ["N", 0.165, 0.1633, 0.0128], ["N", 0.3308, 0.4947, 0.0123], ["N", 0.5011, 0.8298, 0.012], ["N", 0.4991, 0.3227, 0.0129], ["N", 0.6634, 0.66, 0.0145], ["N", 0.8304, 0.9898, 0.012], ["N", 0.6649, 0.1616, 0.0123], ["N", 0.8328, 0.4955, 0.0147], ["N", 0.9999, 0.8333, 0.0138], ["N", 0.9974, 0.3274, 0.0132], ["Ga", 0.1686, 0.6685, 0.0531], ["Ga", 0.333, 0.9999, 0.0531], ["Ga", 0.1668, 0.1661, 0.0529], ["Ga", 0.3326, 0.4995, 0.053], ["Ga", 0.5, 0.8331, 0.0529], ["Ga", 0.4997, 0.3308, 0.0531], ["Ga", 0.6661, 0.666, 0.0541], ["Ga", 0.8336, 0.9982, 0.0531], ["Ga", 0.6661, 0.166, 0.0529], ["Ga", 0.8326, 0.4988, 0.0542], ["Ga", 0.001, 0.8344, 0.0536], ["Ga", 0.0001, 0.3322, 0.0535], ["N", 0.0, 0.5, 0.0667], ["N", 0.1667, 0.8333, 0.0667], ["N", 0.0, 0.0, 0.0667], ["N", 0.1667, 0.3333, 0.0667], ["N", 0.3333, 0.6667, 0.0667], ["N", 0.3333, 0.1667, 0.0667], ["N", 0.5, 0.5, 0.0667], ["N", 0.6667, 0.8333, 0.0667], ["N", 0.5, 0.0, 0.0667], ["N", 0.6667, 0.3333, 0.0667], ["N", 0.8333, 0.6667, 0.0667], ["N", 0.8333, 0.1667, 0.0667], ["Ga", 0.0, 0.5, 0.1071], ["Ga", 0.1667, 0.8333, 0.1071], ["Ga", 0.0, 0.0, 0.1071], ["Ga", 0.1667, 0.3333, 0.1071], ["Ga", 0.3333, 0.6667, 0.1071], ["Ga", 0.3333, 0.1667, 0.1071], ["Ga", 0.5, 0.5, 0.1071], ["Ga", 0.6667, 0.8333, 0.1071], ["Ga", 0.5, 0.0, 0.1071], ["Ga", 0.6667, 0.3333, 0.1071], ["Ga", 0.8333, 0.6667, 0.1071], ["Ga", 0.8333, 0.1667, 0.1071], ["N", 0.1667, 0.6667, 0.1203], ["N", 0.3333, 1.0, 0.1203], ["N", 0.1667, 0.1667, 0.1203], ["N", 0.3333, 0.5, 0.1203], ["N", 0.5, 0.8333, 0.1203], ["N", 0.5, 0.3333, 0.1203], ["N", 0.6667, 0.6667, 0.1203], ["N", 0.8333, 1.0, 0.1203], ["N", 0.6667, 0.1667, 0.1203], ["N", 0.8333, 0.5, 0.1203], ["N", 0.0, 0.8333, 0.1203], ["N", 1.0, 0.3333, 0.1203], ["Ga", 0.1667, 0.6667, 0.1606], ["Ga", 0.3333, 1.0, 0.1606], ["Ga", 0.1667, 0.1667, 0.1606], ["Ga", 0.3333, 0.5, 0.1606], ["Ga", 0.5, 0.8333, 0.1606], ["Ga", 0.5, 0.3333, 0.1606], ["Ga", 0.6667, 0.6667, 0.1606], ["Ga", 0.8333, 1.0, 0.1606], ["Ga", 0.6667, 0.1667, 0.1606], ["Ga", 0.8333, 0.5, 0.1606], ["Ga", 0.0, 0.8333, 0.1606], ["Ga", 1.0, 0.3333, 0.1606], ["N", 0.0, 0.5, 0.1738], ["N", 0.1667, 0.8333, 0.1738], ["N", 0.0, 0.0, 0.1738], ["N", 0.1667, 0.3333, 0.1738], ["N", 0.3333, 0.6667, 0.1738], ["N", 0.3333, 0.1667, 0.1738], ["N", 0.5, 0.5, 0.1738], ["N", 0.6667, 0.8333, 0.1738], ["N", 0.5, 0.0, 0.1738], ["N", 0.6667, 0.3333, 0.1738], ["N", 0.8333, 0.6667, 0.1738], ["N", 0.8333, 0.1667, 0.1738], ["Ga", 0.0, 0.5, 0.2142], ["Ga", 0.1667, 0.8333, 0.2142], ["Ga", 0.0, 0.0, 0.2142], ["Ga", 0.1667, 0.3333, 0.2142], ["Ga", 0.3333, 0.6667, 0.2142], ["Ga", 0.3333, 0.1667, 0.2142], ["Ga", 0.5, 0.5, 0.2142], ["Ga", 0.6667, 0.8333, 0.2142], ["Ga", 0.5, 0.0, 0.2142], ["Ga", 0.6667, 0.3333, 0.2142], ["Ga", 0.8333, 0.6667, 0.2142], ["Ga", 0.8333, 0.1667, 0.2142], ["N", 0.1667, 0.6667, 0.2274], ["N", 0.3333, 1.0, 0.2274], ["N", 0.1667, 0.1667, 0.2274], ["N", 0.3333, 0.5, 0.2274], ["N", 0.5, 0.8333, 0.2274], ["N", 0.5, 0.3333, 0.2274], ["N", 0.6667, 0.6667, 0.2274], ["N", 0.8333, 1.0, 0.2274], ["N", 0.6667, 0.1667, 0.2274], ["N", 0.8333, 0.5, 0.2274], ["N", 0.0, 0.8333, 0.2274], ["N", 1.0, 0.3333, 0.2274], ["H", 0.3333, 1.0, 0.2484], ["H", 0.1667, 0.1667, 0.2484], ["H", 0.3333, 0.5, 0.2484], ["H", 0.5, 0.8333, 0.2484], ["H", 0.6667, 0.6667, 0.2484], ["H", 0.6667, 0.1667, 0.2484], ["H", 0.8333, 0.5, 0.2484], ["H", 0.0, 0.8333, 0.2484], ["H", 1.0, 0.3333, 0.2484], ["O", 0.3218, 0.9937, 0.8698], ["O", 0.3279, 0.375, 0.7215], ["O", 0.8364, 0.3618, 0.7545], ["O", 0.7773, 0.4911, 0.7138], ["Si", 0.7225, 0.5009, 0.6837], ["O", 0.8529, 0.0044, 0.7327], ["Nb", 0.1477, 0.6385, 0.7426], ["O", 0.2736, 0.9902, 0.7198], ["O", 0.9604, 0.0039, 0.7818], ["O", 0.6343, 0.7459, 0.9578], ["Si", 0.2302, 0.5193, 0.7951], ["O", 0.7216, 0.5067, 0.7674], ["O", 0.1896, 0.8613, 0.6157], ["O", 0.6334, 0.9331, 0.6613], ["O", 0.8369, 0.1228, 0.9628], ["O", 0.3112, 0.8685, 0.9158], ["O", 0.8105, 0.7355, 0.613], ["O", 0.5187, 0.4183, 0.8661], ["O", 0.1409, 0.859, 0.9628], ["Nb", 0.5476, 0.828, 0.6963], ["O", 0.0873, 0.7798, 0.8792], ["O", 0.7199, 0.3412, 0.9618], ["O", 0.3644, 0.7853, 0.6661], ["O", 0.6749, 0.7724, 0.7095], ["O", 0.1655, 0.9923, 0.9151], ["Si", 0.2123, 0.3734, 0.7428], ["O", 0.8199, 0.6558, 0.9658], ["O", 0.7562, 0.3762, 0.8995], ["Si", 0.4648, 0.9601, 0.9304], ["O", 0.1491, 0.447, 0.8235], ["Si", 0.8259, 0.8514, 0.724], ["O", 0.9551, 0.3297, 0.9256], ["Nb", 0.8285, 0.0484, 0.6388], ["O", 0.0128, 0.8592, 0.652], ["O", 0.1157, 0.9057, 0.7657], ["Si", 0.5175, 0.6622, 0.8088], ["O", 0.7782, 0.1478, 0.6145], ["O", 0.347, 0.1387, 0.6162], ["O", 0.7591, 0.1417, 0.892], ["O", 0.5861, 0.1853, 0.8625], ["O", 0.6185, 0.6529, 0.7858], ["Si", 0.2932, 0.0654, 0.6902], ["O", 0.4591, 0.9728, 0.6179], ["O", 0.7706, 0.4062, 0.6647], ["O", 0.8913, 0.738, 0.7987], ["O", 0.6155, 0.8098, 0.8237], ["O", 0.3262, 0.3694, 0.6655], ["Si", 0.3676, 0.4581, 0.6372], ["O", 0.4149, 0.2234, 0.6945], ["Si", 0.7986, 0.2667, 0.7824], ["Si", 0.405, 0.3639, 0.6939], ["Si", 0.0725, 0.3875, 0.642], ["O", 0.9498, 0.0318, 0.6151], ["O", 0.608, 0.7412, 0.8733], ["Nb", 0.9254, 0.6009, 0.8805], ["O", 0.9777, 0.6299, 0.7463], ["O", 0.38, 0.0887, 0.7712], ["Si", 0.526, 0.4189, 0.832], ["O", 0.4672, 0.5982, 0.9156], ["Si", 0.4769, 0.1517, 0.7987], ["O", 0.9656, 0.2584, 0.8554], ["O", 0.972, 0.5001, 0.8542], ["Si", 0.6368, 0.8741, 0.8542], ["O", 0.98, 0.1252, 0.9014], ["Si", 0.9593, 0.8595, 0.7752], ["Si", 0.001, 0.9456, 0.6778], ["Si", 0.254, 0.6437, 0.6838], ["O", 0.6354, 0.2068, 0.7888], ["O", 0.6907, 0.5882, 0.921], ["Nb", 0.989, 0.1864, 0.9401], ["O", 0.9305, 0.607, 0.6291], ["Si", 0.6706, 0.613, 0.9533], ["O", 0.4339, 0.0273, 0.8208], ["Si", 0.8824, 0.1312, 0.877], ["Si", 0.324, 0.9945, 0.6293], ["Si", 0.9918, 0.3871, 0.8358], ["Si", 0.9358, 0.0989, 0.7592], ["Si", 0.2203, 0.9089, 0.8956], ["O", 0.841, 0.779, 0.7515], ["O", 0.9687, 0.4188, 0.6215], ["O", 0.2877, 0.82, 0.7531], ["O", 0.8417, 0.1521, 0.7742], ["O", 0.4572, 0.2728, 0.8147], ["O", 0.5673, 0.476, 0.6891], ["O", 0.9476, 0.8521, 0.7054], ["O", 0.8839, 0.9856, 0.6713], ["O", 0.455, 0.5154, 0.8259], ["O", 0.3258, 0.0008, 0.6629], ["O", 0.1545, 0.075, 0.6832], ["Nb", 0.876, 0.434, 0.9392], ["O", 0.379, 0.6453, 0.702], ["O", 0.4481, 0.4319, 0.6129], ["O", 0.1323, 0.5647, 0.779], ["O", 0.5218, 0.9219, 0.8595], ["O", 0.9565, 0.6037, 0.9178], ["O", 0.3786, 0.6626, 0.7992], ["O", 0.2989, 0.138, 0.9611], ["O", 0.1548, 0.6752, 0.7028], ["O", 0.3596, 0.6616, 0.9604], ["O", 0.5343, 0.8613, 0.9245], ["O", 0.6506, 0.8656, 0.6137], ["Si", 0.8212, 0.4937, 0.7452], ["O", 0.9714, 0.2359, 0.6537], ["Si", 0.7336, 0.6063, 0.7929], ["O", 0.0824, 0.2165, 0.7461], ["Si", 0.8326, 0.4386, 0.6335], ["O", 0.7989, 0.9905, 0.8582], ["O", 0.7013, 0.3617, 0.6139], ["O", 0.542, 0.1117, 0.9147], ["O", 0.1404, 0.3072, 0.9608], ["O", 0.7818, 0.6325, 0.8725], ["Si", 0.8849, 0.7176, 0.64], ["Nb", 0.5917, 0.5819, 0.8892], ["Nb", 0.4758, 0.7984, 0.6332], ["O", 0.3277, 0.6906, 0.6106], ["O", 0.1572, 0.4746, 0.7308], ["O", 0.784, 0.6445, 0.6663], ["O", 0.5331, 0.4801, 0.9649], ["O", 0.4578, 0.6226, 0.6453], ["O", 0.686, 0.5101, 0.8206], ["O", 0.2659, 0.4237, 0.7744], ["Si", 0.463, 0.0291, 0.8536], ["O", 0.4675, 0.9854, 0.9625], ["O", 0.5437, 0.9463, 0.7182], ["Si", 0.6615, 0.2112, 0.8928], ["O", 0.1586, 0.5117, 0.6637], ["Si", 0.4867, 0.7131, 0.9395], ["O", 0.0107, 0.5164, 0.9655], ["Si", 0.2689, 0.9581, 0.7525], ["Si", 0.1629, 0.001, 0.949], ["O", 0.024, 0.0195, 0.9581], ["O", 0.201, 0.3963, 0.6213], ["O", 0.8844, 0.3447, 0.81]]}, "structure_after_r2scan": {"lattice_angstrom": [[9.567, 5.524, 0.0], [-9.567, 5.524, 0.0], [0.0, 0.0, 48.504]], "sites_fractional": [["Ga", 0.9979, 0.5, 0.5779], ["Ga", 0.1678, 0.839, 0.5793], ["Ga", 0.9949, 0.0045, 0.5799], ["Ga", 0.1717, 0.3409, 0.5794], ["Ga", 0.3312, 0.6712, 0.574], ["Ga", 0.3377, 0.1688, 0.5799], ["Ga", 0.4977, 0.4974, 0.5778], ["Ga", 0.6664, 0.8367, 0.5766], ["Ga", 0.4965, 0.0021, 0.5786], ["Ga", 0.6678, 0.3379, 0.5782], ["Ga", 0.8312, 0.6761, 0.5797], ["Ga", 0.8252, 0.1652, 0.5782], ["N", 0.1594, 0.6673, 0.5651], ["N", 0.3329, 0.0018, 0.5643], ["N", 0.1683, 0.1718, 0.5678], ["N", 0.3322, 0.5024, 0.5645], ["N", 0.5004, 0.8392, 0.5637], ["N", 0.5011, 0.3336, 0.5647], ["N", 0.6616, 0.6665, 0.5651], ["N", 0.8319, 0.0033, 0.5641], ["N", 0.6621, 0.1689, 0.5649], ["N", 0.8369, 0.5094, 0.5659], ["N", 0.0008, 0.8407, 0.5663], ["N", 0.0002, 0.3337, 0.5668], ["Ga", 0.1646, 0.6673, 0.5247], ["Ga", 0.3337, 0.0003, 0.5249], ["Ga", 0.1672, 0.167, 0.5261], ["Ga", 0.3334, 0.4995, 0.5244], ["Ga", 0.5012, 0.8356, 0.5242], ["Ga", 0.5, 0.3325, 0.525], ["Ga", 0.666, 0.6663, 0.5249], ["Ga", 0.8336, 0.0005, 0.5246], ["Ga", 0.6651, 0.1664, 0.525], ["Ga", 0.8337, 0.5018, 0.5252], ["Ga", 0.0004, 0.8346, 0.5258], ["Ga", 0.0002, 0.333, 0.5253], ["N", 0.0, 0.5, 0.5117], ["N", 0.1667, 0.8333, 0.5117], ["N", 0.0, 0.0, 0.5117], ["N", 0.1667, 0.3333, 0.5117], ["N", 0.3333, 0.6667, 0.5117], ["N", 0.3333, 0.1667, 0.5117], ["N", 0.5, 0.5, 0.5117], ["N", 0.6667, 0.8333, 0.5117], ["N", 0.5, 0.0, 0.5117], ["N", 0.6667, 0.3333, 0.5117], ["N", 0.8333, 0.6667, 0.5117], ["N", 0.8333, 0.1667, 0.5117], ["Ga", 0.0, 0.5, 0.4714], ["Ga", 0.1667, 0.8333, 0.4714], ["Ga", 0.0, 0.0, 0.4714], ["Ga", 0.1667, 0.3333, 0.4714], ["Ga", 0.3333, 0.6667, 0.4714], ["Ga", 0.3333, 0.1667, 0.4714], ["Ga", 0.5, 0.5, 0.4714], ["Ga", 0.6667, 0.8333, 0.4714], ["Ga", 0.5, 0.0, 0.4714], ["Ga", 0.6667, 0.3333, 0.4714], ["Ga", 0.8333, 0.6667, 0.4714], ["Ga", 0.8333, 0.1667, 0.4714], ["N", 0.1667, 0.6667, 0.4582], ["N", 0.3333, 1.0, 0.4582], ["N", 0.1667, 0.1667, 0.4582], ["N", 0.3333, 0.5, 0.4582], ["N", 0.5, 0.8333, 0.4582], ["N", 0.5, 0.3333, 0.4582], ["N", 0.6667, 0.6667, 0.4582], ["N", 0.8333, 1.0, 0.4582], ["N", 0.6667, 0.1667, 0.4582], ["N", 0.8333, 0.5, 0.4582], ["N", 0.0, 0.8333, 0.4582], ["N", 1.0, 0.3333, 0.4582], ["Ga", 0.1667, 0.6667, 0.4178], ["Ga", 0.3333, 1.0, 0.4178], ["Ga", 0.1667, 0.1667, 0.4178], ["Ga", 0.3333, 0.5, 0.4178], ["Ga", 0.5, 0.8333, 0.4178], ["Ga", 0.5, 0.3333, 0.4178], ["Ga", 0.6667, 0.6667, 0.4178], ["Ga", 0.8333, 1.0, 0.4178], ["Ga", 0.6667, 0.1667, 0.4178], ["Ga", 0.8333, 0.5, 0.4178], ["Ga", 0.0, 0.8333, 0.4178], ["Ga", 1.0, 0.3333, 0.4178], ["N", 0.0, 0.5, 0.4046], ["N", 0.1667, 0.8333, 0.4046], ["N", 0.0, 0.0, 0.4046], ["N", 0.1667, 0.3333, 0.4046], ["N", 0.3333, 0.6667, 0.4046], ["N", 0.3333, 0.1667, 0.4046], ["N", 0.5, 0.5, 0.4046], ["N", 0.6667, 0.8333, 0.4046], ["N", 0.5, 0.0, 0.4046], ["N", 0.6667, 0.3333, 0.4046], ["N", 0.8333, 0.6667, 0.4046], ["N", 0.8333, 0.1667, 0.4046], ["Ga", 0.0, 0.5, 0.3643], ["Ga", 0.1667, 0.8333, 0.3643], ["Ga", 0.0, 0.0, 0.3643], ["Ga", 0.1667, 0.3333, 0.3643], ["Ga", 0.3333, 0.6667, 0.3643], ["Ga", 0.3333, 0.1667, 0.3643], ["Ga", 0.5, 0.5, 0.3643], ["Ga", 0.6667, 0.8333, 0.3643], ["Ga", 0.5, 0.0, 0.3643], ["Ga", 0.6667, 0.3333, 0.3643], ["Ga", 0.8333, 0.6667, 0.3643], ["Ga", 0.8333, 0.1667, 0.3643], ["N", 0.1667, 0.6667, 0.3511], ["N", 0.3333, 1.0, 0.3511], ["N", 0.1667, 0.1667, 0.3511], ["N", 0.3333, 0.5, 0.3511], ["N", 0.5, 0.8333, 0.3511], ["N", 0.5, 0.3333, 0.3511], ["N", 0.6667, 0.6667, 0.3511], ["N", 0.8333, 1.0, 0.3511], ["N", 0.6667, 0.1667, 0.3511], ["N", 0.8333, 0.5, 0.3511], ["N", 0.0, 0.8333, 0.3511], ["N", 1.0, 0.3333, 0.3511], ["H", 0.3333, 1.0, 0.3301], ["H", 0.1667, 0.1667, 0.3301], ["H", 0.3333, 0.5, 0.3301], ["H", 0.5, 0.8333, 0.3301], ["H", 0.6667, 0.6667, 0.3301], ["H", 0.6667, 0.1667, 0.3301], ["H", 0.8333, 0.5, 0.3301], ["H", 0.0, 0.8333, 0.3301], ["H", 1.0, 0.3333, 0.3301], ["Ga", 0.0041, 0.5013, 0.0032], ["Ga", 0.1674, 0.8339, 0.9992], ["Ga", 0.0025, 0.998, 0.9986], ["Ga", 0.1657, 0.3291, 0.9995], ["Ga", 0.337, 0.6653, 0.9978], ["Ga", 0.3329, 0.1613, 0.9986], ["Ga", 0.4989, 0.4908, 0.0013], ["Ga", 0.6654, 0.8235, 0.0004], ["Ga", 0.4979, 0.9981, 0.9996], ["Ga", 0.6721, 0.333, 0.9993], ["Ga", 0.8372, 0.6645, 0.0034], ["Ga", 0.8312, 0.1599, 0.0007], ["N", 0.1749, 0.6705, 0.0129], ["N", 0.3336, 0.9976, 0.0137], ["N", 0.1665, 0.1644, 0.013], ["N", 0.3324, 0.4963, 0.0122], ["N", 0.5034, 0.8319, 0.0121], ["N", 0.5011, 0.3245, 0.0129], ["N", 0.665, 0.6615, 0.0146], ["N", 0.8328, 0.9914, 0.0123], ["N", 0.6673, 0.1634, 0.0127], ["N", 0.835, 0.497, 0.015], ["N", 0.0013, 0.8342, 0.0139], ["N", 0.9989, 0.3285, 0.0132], ["Ga", 0.1692, 0.6689, 0.0532], ["Ga", 0.3332, 0.0, 0.0532], ["Ga", 0.1669, 0.1663, 0.053], ["Ga", 0.3328, 0.4997, 0.0529], ["Ga", 0.5003, 0.8334, 0.0529], ["Ga", 0.4999, 0.331, 0.0531], ["Ga", 0.6663, 0.6663, 0.0542], ["Ga", 0.8337, 0.9983, 0.0532], ["Ga", 0.6663, 0.1663, 0.0531], ["Ga", 0.8328, 0.499, 0.0544], ["Ga", 0.001, 0.8345, 0.0537], ["Ga", 0.0001, 0.3323, 0.0536], ["N", 0.0, 0.5, 0.0667], ["N", 0.1667, 0.8333, 0.0667], ["N", 0.0, 0.0, 0.0667], ["N", 0.1667, 0.3333, 0.0667], ["N", 0.3333, 0.6667, 0.0667], ["N", 0.3333, 0.1667, 0.0667], ["N", 0.5, 0.5, 0.0667], ["N", 0.6667, 0.8333, 0.0667], ["N", 0.5, 0.0, 0.0667], ["N", 0.6667, 0.3333, 0.0667], ["N", 0.8333, 0.6667, 0.0667], ["N", 0.8333, 0.1667, 0.0667], ["Ga", 0.0, 0.5, 0.1071], ["Ga", 0.1667, 0.8333, 0.1071], ["Ga", 0.0, 0.0, 0.1071], ["Ga", 0.1667, 0.3333, 0.1071], ["Ga", 0.3333, 0.6667, 0.1071], ["Ga", 0.3333, 0.1667, 0.1071], ["Ga", 0.5, 0.5, 0.1071], ["Ga", 0.6667, 0.8333, 0.1071], ["Ga", 0.5, 0.0, 0.1071], ["Ga", 0.6667, 0.3333, 0.1071], ["Ga", 0.8333, 0.6667, 0.1071], ["Ga", 0.8333, 0.1667, 0.1071], ["N", 0.1667, 0.6667, 0.1203], ["N", 0.3333, 1.0, 0.1203], ["N", 0.1667, 0.1667, 0.1203], ["N", 0.3333, 0.5, 0.1203], ["N", 0.5, 0.8333, 0.1203], ["N", 0.5, 0.3333, 0.1203], ["N", 0.6667, 0.6667, 0.1203], ["N", 0.8333, 1.0, 0.1203], ["N", 0.6667, 0.1667, 0.1203], ["N", 0.8333, 0.5, 0.1203], ["N", 0.0, 0.8333, 0.1203], ["N", 1.0, 0.3333, 0.1203], ["Ga", 0.1667, 0.6667, 0.1606], ["Ga", 0.3333, 1.0, 0.1606], ["Ga", 0.1667, 0.1667, 0.1606], ["Ga", 0.3333, 0.5, 0.1606], ["Ga", 0.5, 0.8333, 0.1606], ["Ga", 0.5, 0.3333, 0.1606], ["Ga", 0.6667, 0.6667, 0.1606], ["Ga", 0.8333, 1.0, 0.1606], ["Ga", 0.6667, 0.1667, 0.1606], ["Ga", 0.8333, 0.5, 0.1606], ["Ga", 0.0, 0.8333, 0.1606], ["Ga", 1.0, 0.3333, 0.1606], ["N", 0.0, 0.5, 0.1738], ["N", 0.1667, 0.8333, 0.1738], ["N", 0.0, 0.0, 0.1738], ["N", 0.1667, 0.3333, 0.1738], ["N", 0.3333, 0.6667, 0.1738], ["N", 0.3333, 0.1667, 0.1738], ["N", 0.5, 0.5, 0.1738], ["N", 0.6667, 0.8333, 0.1738], ["N", 0.5, 0.0, 0.1738], ["N", 0.6667, 0.3333, 0.1738], ["N", 0.8333, 0.6667, 0.1738], ["N", 0.8333, 0.1667, 0.1738], ["Ga", 0.0, 0.5, 0.2142], ["Ga", 0.1667, 0.8333, 0.2142], ["Ga", 0.0, 0.0, 0.2142], ["Ga", 0.1667, 0.3333, 0.2142], ["Ga", 0.3333, 0.6667, 0.2142], ["Ga", 0.3333, 0.1667, 0.2142], ["Ga", 0.5, 0.5, 0.2142], ["Ga", 0.6667, 0.8333, 0.2142], ["Ga", 0.5, 0.0, 0.2142], ["Ga", 0.6667, 0.3333, 0.2142], ["Ga", 0.8333, 0.6667, 0.2142], ["Ga", 0.8333, 0.1667, 0.2142], ["N", 0.1667, 0.6667, 0.2274], ["N", 0.3333, 1.0, 0.2274], ["N", 0.1667, 0.1667, 0.2274], ["N", 0.3333, 0.5, 0.2274], ["N", 0.5, 0.8333, 0.2274], ["N", 0.5, 0.3333, 0.2274], ["N", 0.6667, 0.6667, 0.2274], ["N", 0.8333, 1.0, 0.2274], ["N", 0.6667, 0.1667, 0.2274], ["N", 0.8333, 0.5, 0.2274], ["N", 0.0, 0.8333, 0.2274], ["N", 1.0, 0.3333, 0.2274], ["H", 0.3333, 1.0, 0.2484], ["H", 0.1667, 0.1667, 0.2484], ["H", 0.3333, 0.5, 0.2484], ["H", 0.5, 0.8333, 0.2484], ["H", 0.6667, 0.6667, 0.2484], ["H", 0.6667, 0.1667, 0.2484], ["H", 0.8333, 0.5, 0.2484], ["H", 0.0, 0.8333, 0.2484], ["H", 1.0, 0.3333, 0.2484], ["O", 0.3325, 0.0102, 0.8712], ["O", 0.3288, 0.3789, 0.7211], ["O", 0.8434, 0.371, 0.7563], ["O", 0.7682, 0.4839, 0.7152], ["Si", 0.7236, 0.5043, 0.6847], ["O", 0.8537, 0.012, 0.7345], ["Nb", 0.1523, 0.6482, 0.7416], ["O", 0.2848, 0.0023, 0.7202], ["O", 0.9712, 0.016, 0.7825], ["O", 0.642, 0.7521, 0.9583], ["Si", 0.2395, 0.5331, 0.7938], ["O", 0.7315, 0.5189, 0.7687], ["O", 0.1934, 0.8648, 0.6163], ["O", 0.6393, 0.9363, 0.6612], ["O", 0.8373, 0.1211, 0.9632], ["O", 0.326, 0.8833, 0.9164], ["O", 0.8126, 0.7316, 0.6145], ["O", 0.5257, 0.4328, 0.8659], ["O", 0.1447, 0.8621, 0.9632], ["Nb", 0.554, 0.8336, 0.6964], ["O", 0.1023, 0.7866, 0.8798], ["O", 0.7265, 0.3477, 0.9625], ["O", 0.3717, 0.7924, 0.666], ["O", 0.6812, 0.7794, 0.7107], ["O", 0.1689, 0.9954, 0.9157], ["Si", 0.2148, 0.3817, 0.7422], ["O", 0.8205, 0.6536, 0.9661], ["O", 0.7665, 0.3925, 0.9], ["Si", 0.4798, 0.9756, 0.9308], ["O", 0.164, 0.4664, 0.823], ["Si", 0.8321, 0.8618, 0.7251], ["O", 0.9525, 0.332, 0.9276], ["Nb", 0.8338, 0.0524, 0.6392], ["O", 0.0174, 0.8661, 0.6531], ["O", 0.1267, 0.9172, 0.7662], ["Si", 0.5263, 0.6782, 0.8083], ["O", 0.785, 0.1528, 0.6149], ["O", 0.3507, 0.1424, 0.6165], ["O", 0.7771, 0.1659, 0.8896], ["O", 0.593, 0.2029, 0.863], ["O", 0.6334, 0.6724, 0.7865], ["Si", 0.3015, 0.0736, 0.6903], ["O", 0.4636, 0.9773, 0.6181], ["O", 0.7709, 0.4099, 0.6655], ["O", 0.9041, 0.7517, 0.7996], ["O", 0.6165, 0.8246, 0.824], ["O", 0.3283, 0.3725, 0.6652], ["Si", 0.3703, 0.4628, 0.6372], ["O", 0.4236, 0.2321, 0.6943], ["Si", 0.8077, 0.2775, 0.7843], ["Si", 0.4082, 0.3698, 0.6935], ["Si", 0.0768, 0.3923, 0.6423], ["O", 0.9542, 0.0325, 0.6159], ["O", 0.6216, 0.7591, 0.8739], ["Nb", 0.9366, 0.6107, 0.8813], ["O", 0.9807, 0.6365, 0.7451], ["O", 0.3908, 0.0978, 0.7718], ["Si", 0.5339, 0.4341, 0.8318], ["O", 0.4782, 0.6122, 0.9155], ["Si", 0.485, 0.164, 0.7995], ["O", 0.9912, 0.2717, 0.855], ["O", 0.987, 0.5086, 0.8561], ["Si", 0.6462, 0.8899, 0.8545], ["O", 0.985, 0.1322, 0.9017], ["Si", 0.9709, 0.8722, 0.7758], ["Si", 0.0082, 0.9553, 0.6785], ["Si", 0.2594, 0.6517, 0.6836], ["O", 0.6452, 0.2182, 0.7912], ["O", 0.6954, 0.5934, 0.9211], ["Nb", 0.9893, 0.1883, 0.9405], ["O", 0.9395, 0.6123, 0.6317], ["Si", 0.6731, 0.6161, 0.9533], ["O", 0.4387, 0.0404, 0.8219], ["Si", 0.897, 0.1454, 0.876], ["Si", 0.3286, 0.9985, 0.6296], ["Si", 0.0084, 0.4008, 0.8364], ["Si", 0.9407, 0.1085, 0.7604], ["Si", 0.2308, 0.9185, 0.8963], ["O", 0.8511, 0.7905, 0.7525], ["O", 0.9722, 0.4231, 0.6224], ["O", 0.2944, 0.828, 0.7529], ["O", 0.849, 0.1611, 0.7766], ["O", 0.4659, 0.2875, 0.8147], ["O", 0.5698, 0.4856, 0.689], ["O", 0.9566, 0.867, 0.7067], ["O", 0.8909, 0.9954, 0.6722], ["O", 0.4637, 0.5313, 0.8255], ["O", 0.3321, 0.0067, 0.6632], ["O", 0.1628, 0.0836, 0.6838], ["Nb", 0.8813, 0.4448, 0.94], ["O", 0.3821, 0.6536, 0.7028], ["O", 0.4527, 0.4379, 0.6132], ["O", 0.1383, 0.5752, 0.7781], ["O", 0.5341, 0.9408, 0.861], ["O", 0.9661, 0.6166, 0.9186], ["O", 0.3886, 0.6759, 0.7972], ["O", 0.3004, 0.1406, 0.9615], ["O", 0.1605, 0.687, 0.7018], ["O", 0.3702, 0.6728, 0.9606], ["O", 0.5496, 0.8765, 0.9258], ["O", 0.6556, 0.8685, 0.6138], ["Si", 0.8247, 0.4993, 0.7459], ["O", 0.9771, 0.2406, 0.6542], ["Si", 0.7455, 0.6221, 0.7936], ["O", 0.0846, 0.2264, 0.7466], ["Si", 0.837, 0.444, 0.6345], ["O", 0.8096, 0.0048, 0.8575], ["O", 0.7074, 0.3702, 0.6144], ["O", 0.5617, 0.1268, 0.9153], ["O", 0.1403, 0.3088, 0.9613], ["O", 0.7944, 0.6468, 0.8734], ["Si", 0.8908, 0.7216, 0.6416], ["Nb", 0.6043, 0.5969, 0.8888], ["Nb", 0.4814, 0.8029, 0.6333], ["O", 0.3323, 0.6932, 0.6108], ["O", 0.1589, 0.4822, 0.7301], ["O", 0.7949, 0.6528, 0.6688], ["O", 0.5345, 0.4851, 0.9649], ["O", 0.4608, 0.6266, 0.646], ["O", 0.6953, 0.5268, 0.8214], ["O", 0.2729, 0.4351, 0.7734], ["Si", 0.4722, 0.045, 0.8544], ["O", 0.4785, 0.001, 0.9629], ["O", 0.5515, 0.9526, 0.7182], ["Si", 0.6744, 0.228, 0.8924], ["O", 0.1631, 0.516, 0.6643], ["Si", 0.4971, 0.7247, 0.9395], ["O", 0.0171, 0.5247, 0.9661], ["Si", 0.2794, 0.968, 0.7528], ["Si", 0.165, 0.0034, 0.9495], ["O", 0.0255, 0.0207, 0.9585], ["O", 0.2043, 0.4012, 0.6216], ["O", 0.8952, 0.3571, 0.8116]]}, "definitions": "The barrier for holes is the channel's valence edge less the insulator's, and that for electrons is the insulator's conduction edge less the channel's. By our own rule, the glass's valence edge passes over one filled level for every 20 anions, which in oxides usually puts it 0.2 to 0.7 eV under the highest, and with nitrogen can put it further. Its conduction edge passes over up to as many empty levels that are spread over fewer than ten atoms.", "run_times": ["r²SCAN and HSE06 on the channel's crystal (4 atoms): 11 s on 16 vCPUs (Intel Xeon).", "melt, quench and vibrations of the glass with PET-MAD, 6 runs (124 atoms): 2,899 to 3,081 s each on 4 vCPUs (AMD EPYC).", "r²SCAN relaxation of the glass in the DFT code, 6 runs (124 atoms): 140 to 520 s each on 16 vCPUs (AMD EPYC, Intel Xeon).", "levels of the glass in the DFT code, once with HSE06 and twice with dielectric-dependent PBE0, 6 runs (124 atoms): 265 to 949 s each on 16 vCPUs (AMD EPYC, Intel Xeon).", "melt and quench of the insulator on the channel with PET-MAD, 10 runs (301 atoms): 733 to 3,755 s each on 16 vCPUs (AMD EPYC, Intel Xeon).", "r²SCAN relaxation of the stack in the DFT code, 10 runs (391 atoms): 423 to 1,255 s each on 16 vCPUs (AMD EPYC, Intel Xeon)."]}